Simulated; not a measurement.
{"formula": "Sr2PbBiP", "space_group": "P2_1/m", "property": "band gap", "method": {"name": "HSE06, without phonons or spin–orbit coupling, but for the values that name the coupling", "program": "dft", "known_error": "In our tests on 27 semiconductors to which it gave under 1 eV, HSE06 missed the measured gap by 0.2 eV on average."}, "notes": ["HSE06's band edges were sought on its k-mesh, at points where the ground state's bands lie at or near their edges, and where its own levels pointed to a narrower gap. So a place that symmetry doesn't fix is usually taken from those bands, and is only rough.", "The change that spin–orbit coupling makes to the gap is from HSE06 made self-consistent with it.", "In our tests on 16 gaps under 4 eV, HSE06 with the coupling was 0.2 eV narrower than measured on average, and it can be 1 eV narrower in an ionic crystal.", "Coordinates of k are in the reciprocal axes of the conventional cell.", "The remaining notes are on the crystal's structure and ground state.", "The ground state's two gaps alone don't show whether spin–orbit coupling has inverted the bands."], "caution": "Some of these results are doubtful; see the notes after them.", "structure": {"cell": {"a": 8.767, "b": 4.478, "c": 9.223, "beta": 102.63}, "sites": [["Sr", "2e", 0.1441, 0.25, 0.3985], ["Sr", "2e", 0.292, 0.25, 0.8742], ["Pb", "2e", 0.5049, 0.25, 0.3644], ["Bi", "2e", 0.6883, 0.25, 0.8401], ["P", "2e", 0.8028, 0.25, 0.3565]], "relaxed_in": "r²SCAN+rVV10", "starting_structure": "a calculated one from the Alexandria database"}, "values": {"band_gap_eV": 0.41, "gap_type": "indirect", "valence_top_at": "near k = (0.5, 0.1, 0)", "conduction_bottom_at": "near k = (0.26, 0, −0.37)", "least_direct_gap_eV": 0.84, "least_direct_gap_at": "near k = (0.35, 0, −0.4)", "band_gap_with_spin_orbit_eV": 0.25, "least_direct_gap_with_spin_orbit_eV": 0.39}, "ground_state": {"method": "r²SCAN+rVV10", "program": "dft", "energy_above_hull_meV_per_atom": 42, "band_gap_eV": 0.29, "band_gap_with_spin_orbit_eV": 0.17, "magnetic_order": "none"}, "notes_on_the_results": {"notes": ["In so narrow a gap the coupling may have inverted the bands, which this calculation doesn't check."]}, "run_times": {"this_property": ["HSE06 single point with band energies, 9 runs (10 atoms): from 13 s (30 k-points, bands at 14 k-points) to 45 s (48 k-points, bands at 10 k-points) on 16 vCPUs, summing to 3.8 min.", "HSE06+SOC single point with band energies, 3 runs (10 atoms, 30 k-points): from 2.0 min (bands at 5 k-points) to 2.1 min (bands at 7 k-points) on 32 vCPUs (Intel Xeon), summing to 6.1 min.", "Together these used 4.3 vCPU-hours."]}}